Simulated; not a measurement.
{"formula": "HgMnAl4Se8", "space_group": "P-4", "property": "magnetic ground state among collinear orders", "method": {"name": "r²SCAN+rVV10", "program": "dft", "known_error": "On insulators without a U in our tests, it told rightly whether a magnet has a net moment or is an antiferromagnet in 124 of 135, missed measured ordered moments by 0.4 μB on average, and gave an order to 9 of 22 that really have none. Its competing phases and elements may have used any of our builds. Put on one zero, their energies agreed within 0.13 meV per atom in nine of ten, but about one magnetic run in fifty ended in another state."}, "notes": ["The moments are spins alone, and a site's is that within a sphere whose radius is about 0.4 of its atom's shortest bond.", "The values with spin–orbit coupling rest on a further run, with no atom moved and the spins started along c. All the others leave it out.", "Without a U, the gap in r²SCAN+rVV10 of a compound with moments on an open d shell can be several times too narrow."], "caution": "Some of these results are doubtful; see the notes after them.", "structure": {"cell": {"a": 5.721, "c": 10.741}, "sites": [["Hg", "1a", 0, 0, 0], ["Mn", "1d", 0.5, 0.5, 0.5], ["Al", "1b", 0, 0, 0.5], ["Al", "1c", 0.5, 0.5, 0], ["Al", "2g", 0, 0.5, 0.2516], ["Se", "4h", 0.2357, 0.2411, 0.6322], ["Se", "4h", 0.2632, 0.7241, 0.8597]], "relaxed_in": "r²SCAN+rVV10", "starting_structure": "a calculated one, made by putting other elements into a structure from the Materials Project or the Crystallography Open Database and relaxing it with the learned potential PET-OMat"}, "values": {"magnetic_order": "antiferromagnetic", "kind_of_order_is_decided_in_this_method": true, "net_moment_μB_per_formula_unit": 0.0, "site_moments_μB": {"Mn": [4.32, -4.32]}, "with_spin_orbit": {"sizes_of_spin_moments_μB": {"Mn": 4.32}}, "without_it_on_the_same_k_points": {"sizes_of_spin_moments_μB": {"Mn": 4.32}}, "list_of_orders": [{"order": "the ground state's order (spins opposed in half of the Mn–Mn pairs at 5.72 Å and none at 10.74 Å)", "energy_meV_per_magnetic_atom": -3.7}, {"order": "spins opposed in half of the Mn–Mn pairs at 5.72 Å and all at 10.74 Å", "energy_meV_per_magnetic_atom": -3.4}, {"order": "spins opposed in all of the Mn–Mn pairs at 5.72 Å and none at 10.74 Å", "energy_meV_per_magnetic_atom": -1.1}, {"order": "spins opposed in all of the Mn–Mn pairs at 5.72 Å and all at 10.74 Å", "energy_meV_per_magnetic_atom": -0.9}, {"order": "parallel spins", "energy_meV_per_magnetic_atom": 0}]}, "ground_state": {"method": "r²SCAN+rVV10", "program": "dft", "energy_above_hull_meV_per_atom": 1}, "notes_on_the_results": {"notes": ["By their coarse meshes of k-points, the list's energies can be several meV off.", "Spins are opposed in half of the Mn–Mn pairs at 5.72 Å and in all at 8.09 Å. The spins form alternating (100) layers, 5.7 Å apart.", "This is the lowest state found from six collinear starts. The list's distances and energies, per Mn, are from rougher runs with fewer k-points, on the structure relaxed from parallel spins. With the full k-points, and relaxed only where that promised a gain, this state lies 3.2 meV per Mn below parallel spins. Relaxing this order promised next to no gain, so its structure is the one to which the parallel start relaxed. The list leaves out further states, from −0.1 up."]}}